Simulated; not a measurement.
{"material": "amorphous B₆₀Li₂₅Si₁₅ oxide", "nominal_atomic_percent": {"B": 25.81, "Li": 10.75, "O": 56.99, "Si": 6.45}, "how_its_cells_were_made": "The learned potential PET-MAD-S 1.6 cooled 6 melts of about 99 atoms (starting temperature 2400 to 3500 K) at 67 to 97 K/ps, with its pressure corrected to DFT's, to 45% of their starting temperature, and then to 300 K in a few ps. VASP, in r²SCAN+rVV10 without spin, then relaxed each glass's atoms and volume at 0 K. Springs kept the hot anions from pairing. So fast a quench leaves more disorder than a real glass has, and the composition may really crystallise or unmix.", "cell": "Number 1 of 6. One cell's values scatter about the glass's.", "atoms_in_the_cell": {"B": 25, "Li": 11, "O": 55, "Si": 6}, "structure": {"method": "A learned potential's quench, last relaxed in r²SCAN+rVV10 by our DFT code.", "cubic_cell_side_angstrom": 10.151, "positions_angstrom": {"B": [[0.21, 7.61, 8.42], [7.0, 3.18, 1.39], [9.77, 4.21, 8.67], [1.0, 3.33, 0.49], [7.12, 6.8, 1.97], [3.29, 5.86, 3.81], [6.21, 6.39, 6.55], [5.63, 9.78, 9.45], [7.54, 3.04, 8.96], [7.7, 0.44, 2.28], [6.2, 3.96, 6.92], [4.87, 5.67, 2.13], [2.42, 1.14, 5.56], [1.84, 9.26, 4.36], [2.79, 4.4, 1.97], [9.27, 7.0, 0.49], [4.19, 2.76, 6.46], [8.66, 2.64, 3.07], [1.13, 4.91, 6.88], [3.79, 7.02, 5.86], [3.24, 8.41, 2.39], [6.35, 8.73, 7.23], [5.24, 9.83, 2.0], [1.57, 0.82, 8.15], [8.55, 7.13, 4.01]], "Li": [[4.63, 7.46, 0.31], [1.9, 6.46, 0.51], [7.66, 8.9, 0.05], [9.75, 4.98, 2.61], [1.67, 1.91, 2.74], [4.66, 0.2, 5.18], [9.58, 1.18, 0.25], [6.57, 8.8, 4.38], [0.95, 6.99, 2.87], [8.23, 5.96, 7.88], [4.12, 4.63, 9.64]], "O": [[5.19, 3.61, 6.07], [0.62, 2.31, 1.24], [5.02, 0.7, 8.91], [9.61, 6.39, 3.83], [3.95, 6.39, 9.08], [6.85, 5.18, 6.72], [5.04, 6.49, 5.89], [7.33, 7.01, 3.29], [5.86, 3.07, 2.18], [6.89, 2.97, 0.09], [8.45, 4.23, 8.95], [2.3, 5.43, 7.31], [1.4, 1.81, 4.7], [8.78, 10.06, 6.63], [0.26, 0.61, 8.52], [8.4, 8.14, 4.97], [0.6, 9.17, 4.94], [4.11, 2.76, 0.11], [2.8, 10.06, 4.88], [3.08, 7.65, 1.33], [9.54, 3.27, 3.94], [0.1, 6.44, 1.14], [6.5, 10.05, 2.75], [4.01, 5.0, 1.35], [10.12, 5.07, 7.63], [3.18, 3.08, 2.49], [4.62, 5.85, 3.45], [1.49, 7.41, 8.87], [10.09, 7.84, 7.1], [8.28, 0.14, 1.13], [2.05, 8.61, 3.18], [1.83, 4.37, 0.89], [3.28, 7.77, 6.89], [4.47, 8.89, 2.8], [6.89, 7.41, 7.12], [0.58, 3.48, 9.29], [9.57, 2.36, 6.5], [9.3, 7.5, 9.3], [5.57, 9.28, 0.58], [2.31, 5.27, 3.06], [1.11, 4.18, 5.74], [5.87, 9.37, 6.19], [8.24, 1.77, 8.69], [6.52, 3.17, 7.94], [3.68, 1.9, 5.56], [6.45, 9.06, 8.6], [4.43, 0.86, 1.85], [1.86, 0.89, 6.86], [7.97, 7.2, 0.97], [2.93, 6.65, 4.87], [3.77, 2.8, 7.77], [8.18, 3.49, 2.09], [8.3, 1.35, 3.2], [2.46, 0.98, 9.18], [5.96, 6.23, 1.49]], "Si": [[4.44, 2.43, 1.7], [9.2, 1.18, 7.55], [3.85, 1.78, 9.02], [0.31, 2.87, 5.24], [9.54, 8.81, 5.92], [2.81, 6.78, 8.09]]}}, "density": {"method": "The volume that VASP's r²SCAN+rVV10 gave after the learned potential's quench.", "known_error": "It was 4% from the measured density (root mean square) in 45 oxide glasses and dense films.", "g_per_cm3": 2.21}, "thermal_conductivity": {"method": "Calculated by the harmonic theory of Allen and Feldman, in r²SCAN+rVV10 without spin, by our plane-wave PAW DFT code. That relaxed the cell's atoms again at its volume, to 0.003 eV/Å, and found its force constants by perturbation theory, at 500 eV and Γ. They were interpolated to 4×4×4 wavevectors, with the long-ranged forces of the Born charges. A mode's diffusivity sums its couplings to the others by the heat flux, and we gave that sum's delta function a Gaussian's standard deviation of 1.9 meV, which is four spacings of the lower half of the modes. The modes have Bose–Einstein statistics, and the structure is frozen at every temperature. Anharmonicity, the long free paths of sound waves, any electrons' heat and a film's interfaces are left out.", "known_error": "It usually reads low, and it failed its check on films. For about 55 bulk oxide glasses at room temperature, it gave a median 0.8 of the measured value, and 0.65 to 1.1 for eight in ten. About a quarter of those were measured as diffusivities, which we multiplied by our own heat capacities. For 19 oxide and nitride films the median was 0.8 too, but that range was 0.5 to 1.6, and it predicted the changes between one laboratory's films no better than assuming none. In–Zn and In–Ga–Zn oxides read 0.45 to 0.75, and no oxide of Hf or Zr could be checked. Other temperatures are nearly unchecked, and the cold values can be much lower still, as Si₃N₄'s was at 100 K.", "at_300_k_w_per_m_k": 0.831, "along_x_y_and_z_at_300_k_w_per_m_k": [0.898, 0.704, 0.892], "by_temperature_w_per_m_k": {"100 K": 0.389, "150 K": 0.544, "200 K": 0.663, "250 K": 0.756, "300 K": 0.831, "400 K": 0.944, "500 K": 1.02, "600 K": 1.08}}, "dielectric_response": {"method": "Perturbation theory in r²SCAN+rVV10 by our DFT code, on a shifted 2×2×2 mesh, with the ions' part from the harmonic modes at Γ. One soft mode can dominate that part in a cell.", "known_error": "These weren't themselves checked against measurements. In 356 oxide cells both constants were a median 2% above those of a method in VASP, whose static constant erred by about 25% against measured oxides. That one was 1.6 to 1.8 times too high for five of nine films with much La or Zr, and only 0.4 to 0.6 of the four highest measured constants, those of Nb₂O₅, SrTa₂O₆, LaLuO₃ and a bismuth borate.", "electronic_dielectric_constant": 2.38, "static_dielectric_constant": 5.48, "mean_born_charges_e": {"B": 2.24, "Li": 1.08, "O": -1.59, "Si": 3.23}}, "run_times": ["r²SCAN+rVV10 relaxation, perturbation theory with a field and Allen–Feldman sums in our DFT code (97 atoms): 334 s on 16 vCPUs (AMD EPYC)."]}